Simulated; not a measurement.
{"formula": "Li6Mn2O7", "space_group": "P-1", "property": "orbital make-up of the electronic states", "method": {"name": "r²SCAN+U (U = 1.7 eV on Mn), with Löwdin's projections of the states", "program": "our DFT code", "known_error": "In our tests on eleven compounds of Cr to Ni, VASP's U, which acts on other orbitals than our DFT code's, gave the d states 1 to 9 points more of the valence edge, in one made the lowest empty state another band's, and moved the d states' centre up by up to 0.4 eV and the anion's p down by up to 0.6 in the five where those were compared, while another choice of orbitals often changes a share by 10 to 60% of itself."}, "notes": ["Our DFT code projects the states on free atoms' orbitals, made orthogonal by Löwdin's method, and our own script averages over energy, so counts and shares are approximate.", "A shell's centre is the mean energy of the middle 80% of its filled states, over all its element's atoms, and its marks are the means around their 10% and 90% points. Its count includes its share of the bonds, so a formally empty shell has one too.", "What a shell has below the lowest energy that is counted, as in the 2s bands of N, O and F, is left out, so its count can be short.", "Energies are from the valence-band top, and states are counted down to −12 eV. A shell may have gaps between its marks, so its centre is a mean and needn't be a level. Weight in a distant band can pull a mark far out, and the centre too.", "The U lowers the filled states of the shell that it acts on and raises the empty ones, so these figures depend on its size.", "The shares of the highest filled and the lowest empty state are means over any states that are degenerate with them. Those within 0.3 eV can differ, since a flatter band nearby can outweigh that state.", "The rest of the states lies in shells that aren't named, such as most elements' outer s, or in no orbital, as between the atoms. Most metals' empty p shells aren't projected on, so their neighbours' counts and shares take in part of that weight.", "The remaining notes are on the crystal's structure and ground state.", "In our tests on oxides, the gap in r²SCAN with a U missed measured ones by 0.5 eV on average, and was about as often too wide as too narrow.", "r²SCAN+U can choose the wrong magnetic order, or give one to a crystal that really has none."], "structure": {"cell": {"a": 4.908, "b": 4.94, "c": 5.685, "alpha": 88.2, "beta": 73.24, "gamma": 78.19}, "sites": [["Li", "2i", 0.265, 0.5797, 0.4396], ["Li", "2i", 0.2762, 0.1309, 0.1681], ["Li", "2i", 0.2967, 0.1409, 0.691], ["Mn", "2i", 0.2453, 0.6378, 0.931], ["O", "1a", 0, 0, 0], ["O", "2i", 0.0048, 0.505, 0.771], ["O", "2i", 0.4635, 0.7604, 0.6442], ["O", "2i", 0.4858, 0.717, 0.1192]], "relaxed_in": "r²SCAN+U (U = 1.7 eV on Mn)", "starting_structure": "a calculated one from the Open Quantum Materials Database"}, "values": {"filled_shells": {"Mn 3d": {"electrons_per_atom": 4.8, "centre_eV": -3.65, "lower_mark_eV": -5.5, "upper_mark_eV": -0.9}, "O 2p": {"electrons_per_atom": 5.2, "centre_eV": -2.26, "lower_mark_eV": -4.6, "upper_mark_eV": -0.4}}, "shares_within_0.3_eV_of_the_valence_band_top_percent": {"O 2p": 89, "Mn 3d": 9, "the rest": 2}, "shares_within_0.3_eV_of_the_conduction_band_bottom_percent": {"Mn 3d": 58, "O 2p": 33, "the rest": 8}, "shares_of_the_highest_filled_state_percent": {"O 2p": 92, "Mn 3d": 6, "the rest": 1}, "shares_of_the_lowest_empty_state_percent": {"Mn 3d": 58, "O 2p": 32, "the rest": 10}}, "ground_state": {"method": "r²SCAN+U", "program": "our DFT code", "energy_above_hull_meV_per_atom": 31, "magnetic_order": "antiferromagnetic"}, "run_times": {"this_property": ["Our DFT code, r²SCAN+U single point with density of states (30 atoms, 96 k-points, 768-point k-mesh for the density of states, spin-polarised): 3.7 min on 16 vCPUs (Intel Xeon)."]}}